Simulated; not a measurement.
{"formula": "Yb2CdS4", "space_group": "Fd-3m", "property": "relaxed structure and ground state", "method": {"name": "LDA", "program": "dft", "in_general": "The crystal is relaxed with density functional theory in a plane-wave PAW code, using LDA, the local density approximation, with spin. DFT starts from a learned potential's guess (PET-MAD or PET-OMat) where that lies near the starting structure, and from the starting structure too where the guess goes far. A few collinear magnetic orders are tried wherever a moment survives, and the relaxation keeps the starting symmetry unless such an order lowers it. All this is at 0 K, for perfectly ordered crystals, without zero-point energy, spin–orbit coupling, a Hubbard U or long-range dispersion forces.", "caveats": ["The ground state's runs didn't search the filling of the open d or f shell, so a state of lower energy, perhaps with a gap, may have been missed.", "Its PAW files were made for PBE, and in tests two programs' LDA formation energies typically differed by 0.01 eV per atom, and by 0.02 in oxides."]}, "notes": ["Yb's 4f electrons are in the valence. Functionals often place such levels poorly, and we haven't tested LDA on them."], "values": {"volume_Å3_per_atom": 22.99, "density_g_per_cm3": 6.06, "formation_energy_eV_per_atom": -1.422, "band_gap_eV": 0.0, "magnetic_order": "ferromagnetic", "net_spin_moment_μB_per_formula_unit": 0.85, "largest_atomic_spin_moment_μB": 0.33}, "structure": {"origin_choice": 2, "cell": {"a": 10.878}, "sites": [["Yb", "16c", 0, 0, 0], ["Cd", "8b", 0.375, 0.375, 0.375], ["S", "32e", 0.2431, 0.2431, 0.2431]], "relaxed_in": "LDA", "starting_structure": "a calculated one from the Materials Project", "before_relaxation": {"space_group": "Fd-3m", "origin_choice": 2, "cell": {"a": 11.348}, "sites": [["Yb", "16c", 0, 0, 0], ["Cd", "8b", 0.375, 0.375, 0.375], ["S", "32e", 0.2451, 0.2451, 0.2451]]}}, "notes_on_the_results": {"notes": ["Relaxed Yb₂CdS₄: space group Fd-3m, 14 atoms in the primitive cell, 22.99 Å³ per atom, 6.06 g/cm³", "Neighbours: Yb has 6 S at 2.65 Å [YbS₆ octahedron, angles 87 to 93°]. Cd has 4 S at 2.48 Å [CdS₄ tetrahedron]. S has 1 Cd at 2.48 Å and 3 Yb at 2.65 Å. The shortest Yb–Yb distance is 3.85 Å.", "Formation energy: −1.422 eV per atom, from fcc Yb (space group Fm-3m), hcp Cd (space group P6_3/mmc) and orthorhombic S₈ (space group Fddd).", "Magnetism: undecided, since the lowest states are too close to rank with confidence. One has opposed spins and no net moment, and the results here are for another, which is ferromagnetic, with a net moment of 0.85 μB per formula unit (μ₀M = 0.062 T). The moments within atomic spheres, whose radii are about 0.4 of each atom's shortest bond and so grow with it, are Yb 0.33, S 0.03 μB. DFT often gives a metal weak moments that the real one lacks, so these may not be real.", "No state is clearly lower than this one, of those found from 14 collinear starts. On the structure relaxed from parallel spins, rougher runs with fewer k-points give the states these energies in meV per Yb, by the share of Yb–Yb pairs that are opposed: 1/3 at 3.85 Å and 2/3 at 6.66 Å, 0.0; parallel, 0; parallel on Yb with the smaller Yb opposed, +0.3; 2/3 at 3.85 Å and 2/3 at 6.66 Å, +0.6. With the full k-points, and relaxed only where that promised a gain, the best other state lies 0.1 meV per Yb lower. That is within these runs' error, and here parallel spins are shown. The list leaves out further states, from +2.4 up.", "Band gap (LDA): none, so it is a metal. The density of states at the Fermi level, averaged over about 0.1 eV, is 1.42 per eV per atom. Its spin polarisation is 53%, in favour of the minority spin."]}, "run_times": {"this_calculation": ["LDA single point, 18 runs (14 atoms): from 6 s (5×5×5 k-mesh, light settings) to 7.4 min (4×4×4 k-mesh, spin-polarised, light settings) on 4 vCPUs, summing to 18 min.", "LDA single point, 4 runs (spin-polarised): from 46 s (28 atoms, 64 k-points, light settings) to 4.5 min (14 atoms, 432 k-points) on 16 vCPUs, summing to 8.3 min.", "LDA relaxation (14 atoms, 5×5×5 k-mesh, spin-polarised, 6 steps): 32 s on 16 vCPUs (AMD EPYC).", "LDA single point with band energies (14 atoms, 432 k-points, bands at 47 k-points, spin-polarised): 13 s on 16 vCPUs (AMD EPYC).", "Together these used 3.6 vCPU-hours."]}}